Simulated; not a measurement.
{"formula": "Sr2Zn5Ga", "space_group": "Cmcm", "property": "relaxed structure and formation energy", "method": {"name": "r²SCAN", "program": "dft", "known_error": "On alloys and other crystals with few anions or none in our tests, it missed measured formation enthalpies by 0.05 eV per atom and volumes by 1.5% on average. Its competing phases and elements may have used any of our builds. Put on one zero, their energies agreed within 0.13 meV per atom in nine of ten, but about one magnetic run in fifty ended in another state."}, "notes": ["A learned potential took the relaxation's first steps, and DFT finished it. No distortion of lower symmetry was looked for, except any that an order of spins or orbitals brings, so the crystal may be unstable against one.", "The hull is built from a list of measured and predicted phases of these elements, in the same method. Most of those were relaxed by a learned potential and then loosely by DFT, which in a few left the potential's cell as it was.", "The states at the Fermi level are averaged over about 0.1 eV.", "A label such as Sr1 counts that element's sites, in the structure's order.", "The formation energy is relative to fcc Sr (ferromagnetic in r²SCAN, unlike the real metal; the moments lower that metal by about 8 meV per Sr atom), hcp Zn and α-Ga.", "Our list of phases has no other structure of this formula, so none was compared."], "structure": {"cell": {"a": 4.543, "b": 16.614, "c": 9.126}, "sites": [["Sr", "4a", 0, 0, 0], ["Sr", "4c", 0, 0.2063, 0.25], ["Zn", "4c", 0, 0.4049, 0.25], ["Zn", "8f", 0, 0.1821, 0.6097], ["Zn", "8f", 0, 0.3485, 0.5151], ["Ga", "4c", 0, 0.5628, 0.25]], "relaxed_in": "r²SCAN", "before_relaxation": {"source": "a calculated one from the Alexandria database", "space_group": "Cmcm", "cell": {"a": 4.601, "b": 16.816, "c": 9.193}, "sites": [["Sr", "4a", 0, 0, 0], ["Sr", "4c", 0, 0.205, 0.25], ["Zn", "4c", 0, 0.405, 0.25], ["Zn", "8f", 0, 0.184, 0.609], ["Zn", "8f", 0, 0.349, 0.5162], ["Ga", "4c", 0, 0.561, 0.25]]}}, "values": {"formation_energy_eV_per_atom": -0.277, "energy_above_hull_meV_per_atom": 44, "cohesive_energy_eV_per_atom": 2.0, "band_gap_eV": 0.0, "states_at_fermi_level_per_eV_per_atom": 0.56, "unenhanced_sommerfeld_coefficient_mJ_per_K2_per_mol_of_atoms": 1.31, "density_g_per_cm3": 5.51, "volume_Å3_per_atom": 21.53, "magnetic_order": "none", "dimensions_of_bonding": 3, "is_polar": false, "nearest_neighbours_Å": {"Zn–Zn": 2.56, "Zn–Ga": 2.6, "Sr–Zn": 3.19}, "neighbours": {"Sr1": "10 Zn (2 at 3.19, 4 at 3.39 and 4 at 3.59 Å) and 4 Ga at 3.38 Å", "Sr2": "13 Zn at 3.20 to 3.38 Å and 2 Ga at 3.29 Å", "Zn1": "6 Zn (2 at 2.59 and 4 at 2.98 Å), 1 Ga at 2.62 Å and 5 Sr (1 at 3.30 and 4 at 3.59 Å)", "Zn2": "6 Zn at 2.56 to 2.98 Å and 4 Sr (1 at 3.19, 2 at 3.20 and 1 at 3.31 Å)", "Zn3": "4 Zn (3 at 2.59 and 1 at 2.90 Å), 1 Ga at 2.60 Å and 5 Sr (2 at 3.25, 1 at 3.38 and 2 at 3.39 Å)", "Ga": "3 Zn (2 at 2.60 and 1 at 2.62 Å) and 6 Sr (2 at 3.29 and 4 at 3.38 Å)"}, "lowest_mixture_of_other_formulas": [{"formula": "SrZn5", "space_group": "Pnma", "share_of_atoms": 0.5, "formation_energy_eV_per_atom": -0.26, "structure_is_from": "the Materials Project"}, {"formula": "Sr2Zn3Ga", "space_group": "Cm", "share_of_atoms": 0.25, "formation_energy_eV_per_atom": -0.337, "structure_is_by_analogy": true}, {"formula": "SrZnGa", "space_group": "Imm2", "share_of_atoms": 0.25, "formation_energy_eV_per_atom": -0.426, "structure_is_from": "OQMD"}], "energy_above_that_mixture_meV_per_atom": 44}, "notes_on_the_results": {"notes": ["The relaxed crystal is itself among the listed phases, one from Alexandria.", "No lower state came from starting with parallel spins."]}, "run_times": {"relaxation_and_ground_state": ["The learned potential PET-MAD, first guess at the structure, which DFT may not use (16 atoms): 10 s on 4 vCPUs (Intel Xeon).", "r²SCAN single point, 2 runs (16 atoms): 17 s (120 k-points, light settings) and 27 s (45 k-points, spin-polarised) on 4 vCPUs (AMD EPYC).", "r²SCAN single point, 3 runs (16 atoms): from 9 s (270 k-points) to 11 s (120 k-points, spin-polarised, light settings) on 16 vCPUs (AMD EPYC), summing to 30 s.", "r²SCAN relaxation (16 atoms, 108 k-points, 5 steps): 16 s on 16 vCPUs (AMD EPYC).", "r²SCAN single point with band energies (16 atoms, 144 k-points, bands at 142 k-points): 26 s on 16 vCPUs (AMD EPYC).", "Together these used 23 vCPU-minutes."]}}